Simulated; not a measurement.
{"series": "Capture at the levels of Al_Si–O_i in 4H-SiC", "what_changes": "the charge", "about": "These values are gathered from the members' own records, and the series may have further members that aren't given here. A pair of members is compared in the methods that have both. The methods disagree on it if two put it in opposite orders, each by more than any stated margin, and it's otherwise too close to tell if one is within that margin. Signs are counted likewise. A percentage is null where the mean size is within the margin. Agreement between methods doesn't show that they're right.", "quantities": [{"quantity": "the level above the valence band, in eV", "methods_and_checks": ["DFT, in supercells of 120 to 224 sites, with the screened hybrid HSE06, r²SCAN with 1/ε∞ of exact exchange (DD-r²SCAN), the middle-range hybrid HISS and plain r²SCAN. Each has its own band edges and its own curves, along the line between the two charges' minima. A small v is a vacancy. HSE06's levels passed their lab check, missing 55 measured ones, mostly in Si, Ge and GaN, by 0.13 eV on average (10% of the gap), while HISS's and r²SCAN's failed it. HSE06's differences within a host missed by 0.14 eV, nearly their own mean size, its only three in oxides were about 0.4 eV too shallow, and no gate oxide or silicon nitride was checked."], "members": [{"member": "(+1/0)", "note": "It lies on the quasi-cubic site of Si. It's outside the gap in r²SCAN.", "HSE06": 0.31, "DD-r²SCAN": 0.32, "r²SCAN": -0.02}, {"member": "(0/-1)", "note": "It lies on the quasi-cubic site of Si. Its own record has further notes.", "HSE06": 1.47, "DD-r²SCAN": 1.66, "HISS": 1.82, "r²SCAN": 1.13}]}, {"quantity": "the mean of the two charges' relaxation energies, in eV", "methods_and_checks": ["DFT, in supercells of 120 to 224 sites, with the screened hybrid HSE06, r²SCAN with 1/ε∞ of exact exchange (DD-r²SCAN), the middle-range hybrid HISS and plain r²SCAN. Each has its own band edges and its own curves, along the line between the two charges' minima. A small v is a vacancy. These missed their lab check: 20 in HSE06, mostly in GaN, were too large by 0.17 eV on average (53% of their mean), as an offset and not a factor, though changes within a host were good to 28%."], "members": [{"member": "(+1/0)", "note": "It lies on the quasi-cubic site of Si.", "HSE06": 0.46, "DD-r²SCAN": 0.44, "HISS": 0.56, "r²SCAN": 0.34}, {"member": "(0/-1)", "note": "It lies on the quasi-cubic site of Si. Its own record has further notes.", "HSE06": 0.87, "DD-r²SCAN": 0.92, "HISS": 1.02, "r²SCAN": 0.81}], "agreement": {"margin": 0.03, "all methods": {"on_each_member's_sign": {"agree": 2, "disagree": 0}, "on_each_pair's_order": {"disagree": 0}}, "DD-r²SCAN against HSE06": {"on_each_member's_sign": {"agree": 2, "disagree": 0}, "on_each_pair's_order": {"disagree": 0}, "mean_difference": 0.015, "mean_absolute_difference_as_percent_of_the_mean_size": 5.3, "mean_absolute_difference_in_changes_between_members_as_percent_of_their_mean_size": 17.1}, "HISS against HSE06": {"on_each_member's_sign": {"agree": 2, "disagree": 0}, "on_each_pair's_order": {"disagree": 0}, "mean_difference": 0.125, "mean_absolute_difference_as_percent_of_the_mean_size": 18.8, "mean_absolute_difference_in_changes_between_members_as_percent_of_their_mean_size": 12.2}, "r²SCAN against HSE06": {"on_each_member's_sign": {"agree": 2, "disagree": 0}, "on_each_pair's_order": {"disagree": 0}, "mean_difference": -0.09, "mean_absolute_difference_as_percent_of_the_mean_size": 13.5, "mean_absolute_difference_in_changes_between_members_as_percent_of_their_mean_size": 14.6}}}, {"quantity": "the classical barrier to capturing a hole, in eV, where the level is in the gap and the curves give one under 2.5", "methods_and_checks": ["DFT, in supercells of 120 to 224 sites, with the screened hybrid HSE06, r²SCAN with 1/ε∞ of exact exchange (DD-r²SCAN), the middle-range hybrid HISS and plain r²SCAN. Each has its own band edges and its own curves, along the line between the two charges' minima. A small v is a vacancy. These missed their lab check: half of 16 in HSE06 were 0.12 to 2.3 eV where the measured activation energy is under 0.09, so a high one doesn't show that the real capture is slow."], "members": [{"member": "(+1/0)", "note": "It lies on the quasi-cubic site of Si.", "HSE06": 0.01, "DD-r²SCAN": 0.01, "HISS": 0.01}, {"member": "(0/-1)", "note": "It lies on the quasi-cubic site of Si. Its own record has further notes. HSE06's is 0.2 to 0.4, by where the extension begins. r²SCAN's rests on an extended curve."}]}]}